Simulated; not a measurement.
{"fragment": "Mo((CH3)3CN)2Cl2", "formula": "MoC8H18N2Cl2", "covered_by": "CH3*, 10 in the cell, or 5.7 a nm²", "face": "Mo(110)", "about": "Part of a network of reactions for the thermal atomic layer deposition of Mo on itself. The slab was cut from the crystal at rev-vdW-DF2's lattice (a = 3.149 Å), and is 6.7 Å thick, with its lowest 50% of atoms held. In rev-vdW-DF2's tests of this slab with Cl, CO and an adatom, a finer k-mesh than the energies' moved an energy of adsorption by up to 0.03 eV (1.5%), a wider cell (where the site was the same) by 0.02 eV (0.8%), and more held layers by 0.02 eV (0.9%), where the percentages are of those energies' mean size. ", "method": "Plane-wave PAW DFT in our DFT code. rev-vdW-DF2 made the structures and vibrations, from starts that learned potentials proposed, and r²SCAN+rVV10, optB88-vdW and RPBE are single points on those structures. optB88-vdW is close kin to rev-vdW-DF2, so their agreement shows little. RPBE has no dispersion, so it binds large fragments too weakly, to the slab and to each other. A star marks what is adsorbed. Energies are electronic, with no zero-point energy unless they say so. PET-MAD ran with D3 dispersion. The slab is Mo100, with its lowest 50 atoms held, in a cell of 1.75 nm² by 25 Å, with a dipole correction. Its k-mesh is 2×2 shifted for structures and 3×3 for energies, which are extrapolated from a Gaussian smearing of 0.2 eV. Each energy had a search for lower electronic states. rev-vdW-DF2's also tested for a magnet, and the other methods have spin only where it found one. In a bond or a structure the slab's atoms are marked (s) and the layer's (l), and z is from the slab's highest atom under the layer alone. Atoms count as bonded within 1.22 times the sum of their covalent radii plus 0.1 Å, and hollows of different stacking aren't told apart. Wavenumbers are with the slab held still, so by the reduced mass the stretch of a bond to one of its atoms is too low, by up to about half where that atom is much the lighter. The layer is held still too, so the stretch of a heavy atom's bond to one of its light atoms can be several times too low. The layer's copies are spectators, and whatever the equation names is added to them. Every structure has that same count, which stay whole on the slab but are arranged anew, and its energy is taken against the layer alone, as its own search arranged it, which needn't be the lowest way. What is added can squeeze the spectators into the rest of a small cell, which can cost more than on a wide face at this coverage. Only a metal atom that is added, bare or in a complex, may bond to spectators, and not if one of its ligands is their like. Any other bond to one counts as another species, and so as another step. Whether such a layer would form, or last at a process's temperature, isn't tested here.", "the_layer_alone_in_rev-vdW-DF2": {"copies_by_their_bonds": {"C to 3 Mo; H to 1 Mo": 10}}, "known_errors": ["Against 9 binding energies of H, O and small molecules on Ru, Rh and Ir, derived from measurements, the mean absolute error was 0.33 eV (29% of the mean size) in rev-vdW-DF2, 0.49 (43%) in r²SCAN+rVV10, 0.33 (29%) in optB88-vdW and 0.29 (25%) in RPBE. In rev-vdW-DF2, all of them were too strong. RPBE's error is mostly that of NH₃ and two alkanes, which it binds too weakly or not at all. In rev-vdW-DF2, 7 differences between them of over 0.2 eV (0.61 on average) were 25% off, and 100% had the right sign. So rev-vdW-DF2 missed our pass mark (0.2 eV and 25%, with differences under 50% off and 85% right in sign). Trends between faces are barely tested. No measured case had a halogen, a precursor or a large ligand, or was on Mo or a compound.", "In all 26 whole reactions that were checked against tabulated enthalpies (of metal halides, carbonyls and RuO₄), all four methods put the way from the gaseous precursor to the film too far uphill, by a mean 1.6 to 1.9 eV a molecule (47% to 57% of the mean size). Their spread doesn't show this error, and how it's shared among the steps is unknown.", "That check is of clean faces. Among spectators only two values were checked, water's binding among O on Ru and CO's barrier to burning among O on Rh (with 0.44 of a layer, against the measured 0.5), and the mean absolute error was 0.18 eV (20% of the mean size) in rev-vdW-DF2, 0.33 (37%) in r²SCAN+rVV10, 0.18 (21%) in optB88-vdW and 0.27 (30%) in RPBE. These are too few for a pass.", "A lower arrangement may exist. A fragment that is no step's reactant has seldom had such a start.", "Of 161 random states and tops on covered faces, a search twice as long from another seed found one lower by over 0.1 eV for 29 (18%), by 1.12 eV at most, and only a higher one for 25. It found one for 1 of the 2 that had none.", "In 14 random cases with no spin in the narrower cells, VASP's r²SCAN+rVV10 gave the saddles' heights over their two ends within 0.008 eV of this program's on average (1.0% of their mean size), and 0.04 eV at worst."], "search": "The learned potential PET-MAD relaxed 56 starts, and then 32 changes to the lowest. The starts brought the free molecule down onto the layer or into a hole in it, or took its poses from the clean face, so a lower form may lie behind a barrier. One more had DFT's state on the clean face, held while the spectators settled. Some were set aside, as it broke up (3 starts). Another learned potential relaxed the lowest again. DFT relaxed 5 of the proposed structures.", "reaction": "Mo((CH3)3CN)2Cl2(g) → Mo((CH3)3CN)2Cl2*", "its_energy_eV": {"covered": {"rev-vdW-DF2": -2.47, "r²SCAN+rVV10": -2.94, "optB88-vdW": -2.8, "RPBE": 1.44, "range": "4.38 eV, 182% of their mean size (0.47 eV without RPBE)", "signs": "differ, but only by RPBE's"}, "clean": {"rev-vdW-DF2": -5.53, "r²SCAN+rVV10": -6.12, "optB88-vdW": -5.54, "RPBE": -2.32}}, "rise_from_the_clean_face_eV": {"rev-vdW-DF2": 3.07, "r²SCAN+rVV10": 3.19, "optB88-vdW": 2.74, "RPBE": 3.76, "range": "1.02 eV, 32% of their mean size (0.45 eV without RPBE)", "signs": "agree"}, "entrance": "PET-MAD pressed the molecule through the layer onto the slab and lifted it off in several ways, and DFT relaxed only the highest point of the lowest one or two, with the height of its centre held and springs that keep its bonds from stretching far, which can raise it. A point whose layer then moved by over 0.8 Å is passed over, so the easiest way in may be lower. It lay 4.0 Å from the slab, and at -0.32 eV against the free molecule in rev-vdW-DF2. So no clear barrier over the gas was seen, but the potential may hide one further in.", "in_rev-vdW-DF2": {"bonded": "Mo to 3 Mo; N to 1 Mo (×2); Cl to 3 Mo", "bonded_on_the_clean_face": "Mo to 3 Mo; N to 1 Mo (×2); Cl to 3 Mo (×2)", "bonds_to_the_slab_Å": {"Mo1–Mo(s)": [2.56, 2.66, 2.89], "N15–Mo(s)": [2.02], "N29–Mo(s)": [2.02], "Cl31–Mo(s)": [2.52, 2.6, 2.84]}, "own_bonds_Å": {"C2–C6": 1.53, "C6–C7": 1.54, "C6–C11": 1.53, "Mo1–N15": 1.94, "C6–N15": 1.49, "C16–C20": 1.53, "C20–C21": 1.53, "C20–C25": 1.52, "Mo1–N29": 1.93, "C20–N29": 1.48, "Mo1–Cl30": 2.36, "Mo1–Cl31": 2.96}, "bader_charge_e": -1.62, "bader_charges_e": {"Mo1": 1.22, "C2": 0.02, "C6": 0.34, "C7": 0.0, "C11": 0.02, "N15": -1.14, "C16": 0.01, "C20": 0.35, "C21": 0.02, "C25": 0.0, "N29": -1.11, "Cl30": -0.61, "Cl31": -0.62}, "work_function_eV": {"the_layer_alone": 3.5, "with_it": 3.75}, "wavenumbers_cm-1": "64 75 80 93 105 113 117 129 136 139 145 168 186 194 204 213 226 229 251 266 276 282 290 295 324 333 363 383 387 401 407 486 491 502 521 594 639 782 790 887 894 899 907 921 923 935 948 993 1006 1009 1013 1146 1150 1195 1196 1203 1209 1296 1323 1328 1332 1353 1362 1396 1403 1414 1416 1425 1429 1435 1440 1446 1447 1454 1464 2737 2913 2931 2944 2947 2949 2965 2983 2998 3006 3010 3010 3016 3028 3035 3040 3044 3081", "to_the_nearest_spectators_Å": ["H28–H(l) 1.87", "H13–H(l) 1.92", "H13–H(l) 2.11"], "structure_Å": "Mo1 0.00 0.00 2.22; C2 -1.54 -3.70 3.29; H3 -2.48 -3.16 3.12; H4 -1.33 -4.31 2.40; H5 -1.65 -4.37 4.16; C6 -0.39 -2.71 3.51; C7 -0.79 -1.80 4.68; H8 -0.94 -2.41 5.59; H9 -0.02 -1.06 4.92; H10 -1.73 -1.27 4.47; C11 0.90 -3.45 3.88; H12 1.68 -2.75 4.21; H13 1.29 -3.99 3.00; H14 0.72 -4.18 4.69; N15 -0.18 -1.94 2.26; C16 2.36 0.18 4.63; H17 1.37 0.50 4.97; H18 3.09 0.43 5.42; H19 2.38 -0.91 4.49; C20 2.75 0.91 3.33; C21 2.69 2.42 3.58; H22 2.98 2.95 2.66; H23 1.68 2.73 3.86; H24 3.39 2.71 4.37; C25 4.18 0.52 2.99; H26 4.51 1.07 2.07; H27 4.88 0.84 3.78; H28 4.29 -0.55 2.85; N29 1.85 0.56 2.21; Cl30 -0.82 1.65 3.70; Cl31 -2.92 -0.43 1.96; Mo(s) -1.11 0.50 -0.03; Mo(s) -0.19 -2.11 0.25; Mo(s) 1.62 0.61 0.20; Mo(s) -3.86 0.55 -0.16; Mo(s) -2.94 -2.03 -0.09; H(l) 4.52 -2.26 2.11; H(l) 0.37 -5.35 2.00; H(l) 2.67 -5.44 2.35"}, "doubts": ["Some of these results are doubtful; see the notes after them."], "notes_on_the_results": {"doubts": ["In Mo((CH3)3CN)2Cl2* one Mo–Cl bond is 2.96 Å, against another's 2.36, so that ligand has nearly left.", "In rev-vdW-DF2 1 of 5 starts of Mo((CH3)3CN)2Cl2* on the clean face didn't stay as they were. The lowest of those became Mo((CH3)3CN)2Cl* + Cl*, 0.01 eV below the given state, which may be short-lived.", "On PET-MAD 58 of 112 starts of Mo((CH3)3CN)2Cl2* on the clean face broke up, so it may split as it lands. Its state is only the lowest that stayed whole."]}, "run_times": ["a search for a fragment's layers with the learned potential PET-MAD (188 atoms): 8,677 s on 16 vCPUs (Intel Xeon).", "anneals by molecular dynamics, and relaxations with a learned potential, and not DFT (140 atoms): 128 s on one shared H100.", "relaxations with a learned potential, and not DFT, 2 runs (140 to 171 atoms): 2 to 3 s each on one shared H100.", "rev-vdW-DF2 relaxation of a slab in our DFT code, 9 runs (140 to 171 atoms): 132 to 2,837 s each on 16 vCPUs (AMD EPYC, Intel Xeon).", "rev-vdW-DF2 single point on a slab in our DFT code, with a search for lower electronic states, 4 runs (140 atoms): 81 to 1,208 s each on 16 vCPUs (AMD EPYC, Intel Xeon).", "a search for a fragment's poses with the learned potential PET-MAD (131 atoms): 2,173 s on 16 vCPUs (AMD EPYC).", "a search for a fragment's poses among spectators with the learned potential PET-MAD (171 atoms): 2,178 s on 16 vCPUs (AMD EPYC).", "a search for spectators' places around a held fragment with the learned potential PET-MAD (171 atoms): 331 s on 16 vCPUs (AMD EPYC).", "r²SCAN+rVV10 single point on a slab in our DFT code, with a search for lower electronic states, 4 runs (140 to 171 atoms): 343 to 1,558 s each on 16 vCPUs (AMD EPYC, Intel Xeon).", "optB88-vdW single point on a slab in our DFT code, with a search for lower electronic states, 4 runs (140 to 171 atoms): 108 to 419 s each on 16 vCPUs (AMD EPYC, Intel Xeon).", "RPBE single point on a slab in our DFT code, with a search for lower electronic states, 4 runs (140 to 171 atoms): 102 to 256 s each on 16 vCPUs (AMD EPYC, Intel Xeon).", "a run of our DFT code that needed more memory, 4 runs (140 to 171 atoms): 289 to 929 s each on 16 vCPUs (AMD EPYC, Intel Xeon).", "rev-vdW-DF2 single point on a slab in our DFT code, with a search for lower electronic states, 4 runs (140 to 171 atoms): 316 to 467 s each on 32 vCPUs (AMD EPYC, Intel Xeon).", "rev-vdW-DF2 force constants of an adsorbate by finite differences in our DFT code, 6 runs (171 atoms): 1,205 to 2,608 s each on 16 vCPUs (AMD EPYC, Intel Xeon).", "rev-vdW-DF2 relaxation with a molecule's height held in our DFT code, with the learned potential PET-MAD choosing the steps, 2 runs (171 atoms): 551 to 895 s each on 16 vCPUs (Intel Xeon)."]}